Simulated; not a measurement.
{"property": "capture of carriers at a defect's level", "host": "Hf₀.₅Zr₀.₅O₂ in hafnia's polar orthorhombic form, with Hf and Zr in alternate (001) planes", "formula": "HfZrO4", "space_group": "Pc", "defect": "Ta on a site of Hf next to an interstitial H", "symbol": "Ta_Hf–H_i", "level": "(-1/-2)", "method": "Every value is calculated by DFT, and not measured, in our plane-wave PAW DFT code. Each is under its method's name: the screened hybrid HSE06; DD-r²SCAN, which is r²SCAN with a share of 1/ε∞ = 0.205 of unscreened exact exchange; the middle-range hybrid HISS; or plain r²SCAN, whose gap is too narrow. The cell has 144 sites, on r²SCAN's lattice, with one mean-value k-point and smooth cutoffs centred on 510 eV (HSE06 and HISS) and 540 eV (DD-r²SCAN and r²SCAN). Each charge's start came from a search of many sites, shapes and spins in r²SCAN and HSE06, on an earlier build. HSE06 relaxed those starts. To find two states that a downhill path joins, one charge's structure is then given the other charge and relaxed. Each method relaxed both states at those spins, and followed each along the line through the minima, with closed shells kept unpolarised. Lower electronic states were searched for at both minima's structures, and not at the other points. The points take a looser SCF tolerance than the default, which moved a test's energy by under 0.2 meV. Where the carrier leaves its orbital on the defect, the difference of the two curves is extended as a straight line. Levels have Kumagai and Oba's correction (Phys. Rev. B 89, 195205), and count from that method's own band edges. The ions beyond the cell are added, as a second vibration that a point charge displaces, to the relaxation energies, Huang–Rhys factors, light, barriers and cross-sections. Cross-sections follow Alkauskas, Yan and Van de Walle (Phys. Rev. B 90, 075202), on each method's anharmonic curves. All take HSE06's electron–phonon coupling with the bands within 26 meV of the edge, uncorrected for the cell's charge, and a point charge's Sommerfeld factor at HSE06's harmonic mean mass. That analysis is by our own code. There is no spin–orbit coupling, dispersion term, vibrational entropy or narrowing of the gap by vibrations.", "lab_check": {"result": "This kind missed most of the marks that were set before it was compared with measurements. Only its levels passed. The figures are HSE06's, mostly for Si, Ge and GaN, and no gate oxide or silicon nitride was checked.", "levels": "Passed in HSE06 and DD-r²SCAN, and missed in the other two. 55 of 57 were found, and missed by 0.13 eV on average (10% of the gap), and by up to 0.67. DD-r²SCAN's missed by 0.13, HISS's by 0.18 and r²SCAN's by 0.28. Differences within a host missed by 0.14 eV, which is 90% of their mean size, though those over 0.2 eV had the right sign in 93% of pairs. The only three in oxides (Ga₂O₃ and ZnO) were all about 0.4 eV too shallow (34 to 71% of their depth). HSE06's gaps of GaN and AlN are 8% too narrow, and the other hybrids' 5 to 16% too wide. Oxides' gaps may be further off.", "relaxation_energies": "Missed. 20 were too large by 0.17 eV on average (53% of the measured mean), as an offset and not a factor, and the other hybrids' were larger still. In GaN about 0.07 eV of that comes from how the measured ones are defined. Changes within a host were good to 28%, and those over 0.1 eV had the right sign in 96% of pairs. Ten phonon energies were 37% too low, largely as they leave out the ions beyond the cell.", "light": "Missed. All 16 energies were too low, by 0.45 eV on average (17%; DD-r²SCAN's missed by 12% and HISS's by 11%) and by up to 1.3 in ZnO, though changes over 0.2 eV within a host all had the right sign. Ten widths in GaN were within 11% on average, but their order was unreliable.", "cross_sections": "Missed badly. 30 of 44 got a value. The 16 that release under three times their relaxation energy were off by a median factor of 10, and by up to 10⁵. The other 14 were off by a median factor of about 6,000, and by up to 10¹⁰ or more, nearly all too low, as were all 7 at attractive centres.", "barriers": "Missed. The cross-sections' own had a value for only 11, which missed by 0.02 eV on average, or as much as their size. Of the 16 classical barriers on the curves, 8 were under 0.1 eV, and the rest were 0.12 to 2.3 eV. So a high barrier or a small cross-section here doesn't show that the real capture is slow."}, "known_error": "A random sample, of 69 levels of 25 defects, was repeated in HSE06 in a cell about twice as large, at one k-point. In gaps over 2 eV the levels moved by 0.3% of the gap on average, the relaxation energies by 1.5% of their mean and the barriers by 5% of theirs. In narrower gaps those were 1.3%, 7% and 27%, the last mostly in a few cases. Cross-sections typically moved under twofold, but at worst by over 10⁵ (in Ge). By the later, fuller set of those repeats, about one in nine distances between the minima, and one in seven Huang–Rhys factors, moved by 10% or more. Searching 26 crossings in all coordinates changed their barriers by about 20% of their mean, and lowered 5 by over 0.1 eV. In a small cell, VASP's HSE06 repeated 172 sums of the two relaxation energies to 0.3% of their mean in the wider gaps, and to 0.5% in the narrower. In one more it ended in another electronic state, and was 55% higher. A barrier that rests on an extended curve is rough. Searching 61 defects again, with three times the random moves, found a lower state at 7 of their 183 stable charges (4%).", "definitions": "Q is the mass-weighted distance along the straight line from the higher charge's minimum (x = 0) to the lower's (x = 1). A charge's relaxation energy is its energy at the other's structure above its own minimum. Its phonon energy is from the cell's curvature along Q about that minimum, and its Huang–Rhys factor counts the phonons in its relaxation. A barrier on the curves is the least classical energy at which the two states meet, with the carrier at its band's edge. Tunnelling or a crossing off the line can make a real activation energy far lower, and a repulsive centre's field adds to it. Marcus's is (released − λ)²/4λ, for the mean relaxation energy λ, where the two are within twofold. A capture is inverted if it releases more than the final charge's relaxation energy. Light's energies are vertical ones, between the level and that band's edge. They're given where they lie in the gap and both charges keep the carrier on the defect, and don't show that it glows. A width is at half height, for a Gaussian. It takes one vibration along the line for all those in the cell, and so is narrower than they would give wherever soft and stiff ones both take part. A cross-section is for direct capture by many phonons alone, into one final structure, and is the coefficient over √(3kT/m), with the density-of-states mass. It leaves out capture through excited or hydrogen-like states, other vibrations, Auger capture and light, so a real one can be far larger. The carrier is taken to be in its band, though many oxides trap holes by themselves. A host's atom between the sites, with an empty site beside it, has sometimes just swung aside by about 1 Å, with its bonds whole. A small v is a vacancy.", "notes_with_values_in_HSE06_unless_they_name_another_method": ["In this host HSE06 traps a hole with no defect, about 0.35 eV from its band's edge. So a defect binds one only by as much as its level is deeper than that.", "Some of these results are doubtful; see the notes after them."], "band_gap_eV": {"HSE06": 5.62, "DD-r²SCAN": 6.33, "HISS": 6.49, "r²SCAN": 4.47}, "level_above_valence_band_eV": {"HSE06": 4.71, "DD-r²SCAN": 5.17, "HISS": 5.51, "r²SCAN": 3.89}, "distance_between_the_minima_u½Å": {"HSE06": 4.4, "DD-r²SCAN": 4.51, "HISS": 4.86, "r²SCAN": 4.28}, "longest_move_of_an_atom_Å": {"HSE06": 0.33, "DD-r²SCAN": 0.34, "HISS": 0.45, "r²SCAN": 0.34}, "part_of_each_relaxation_energy_from_ions_beyond_the_cell_eV": 0.29, "states": [{"charge": -1, "net_spin_μB": 1, "structure_in_HSE06": "One Ta lies 0.48 Å from a 7-fold site of Hf, with 1 H at 1.80 Å and 6 O at 2.04 to 2.33 Å. One H lies between the sites, with 1 Ta at 1.80 Å, 1 Zr at 2.04 Å and 4 O at 2.14 to 2.32 Å. Those two atoms are 1.80 Å apart. Of the host's other atoms, these have drawn together: O–Hf from 3.44 to 2.77 Å.", "relaxation_energy_eV": {"HSE06": 1.18, "DD-r²SCAN": 1.22, "HISS": 1.31, "r²SCAN": 1.08}, "phonon_energy_meV": {"HSE06": 20, "DD-r²SCAN": 20, "HISS": 20, "r²SCAN": 19}, "Huang_Rhys_factor": {"HSE06": 49.0, "DD-r²SCAN": 51.0, "HISS": 55.0, "r²SCAN": 45.0}}, {"charge": -2, "net_spin_μB": 0, "structure_in_HSE06": "One Ta lies 0.54 Å from a 7-fold site of Hf, with 1 H at 1.79 Å and 6 O at 2.06 to 2.28 Å. One H lies between the sites, with 1 Ta at 1.79 Å, 4 O at 2.09 to 2.22 Å, 1 Hf at 2.11 Å and 1 Zr at 2.16 Å. Those two atoms are 1.79 Å apart. Of the host's other atoms, these have drawn together: O–Hf from 3.44 to 2.74 Å.", "relaxation_energy_eV": {"HSE06": 1.15, "DD-r²SCAN": 1.23, "HISS": 1.4, "r²SCAN": 0.96}, "phonon_energy_meV": {"HSE06": 24, "DD-r²SCAN": 24, "HISS": 26, "r²SCAN": 22}, "Huang_Rhys_factor": {"HSE06": 40.0, "DD-r²SCAN": 42.0, "HISS": 47.0, "r²SCAN": 34.0}}], "electron_capture": {"reaction": "Ta_Hf–H_i(-1) + e⁻ → Ta_Hf–H_i(-2)", "centre": "repulsive", "energy_released_eV": {"HSE06": 0.91, "DD-r²SCAN": 1.16, "HISS": 0.98, "r²SCAN": 0.57}, "barrier_on_the_curves_eV": {"HSE06": 0.02, "DD-r²SCAN": 0.0, "HISS": 0.04, "r²SCAN": 0.05}, "Marcus's_barrier_eV": {"HSE06": 0.01, "DD-r²SCAN": 0.0, "HISS": 0.03, "r²SCAN": 0.05}, "absorbed_light_that_frees_the_carrier_eV": {"HSE06": 2.09, "DD-r²SCAN": 2.38, "HISS": 2.3, "r²SCAN": 1.65}, "direct_multiphonon_cross_section_at_300_K_cm²": {"HSE06": 3.2e-16, "DD-r²SCAN": 5.9e-16, "HISS": 1.4e-16, "r²SCAN": 8.4e-17}, "its_range_among_the_hybrids_in_decades": 0.6, "in_HSE06": {"coupling_eV_per_u½Å": 0.026, "coupling_taken_at": "Ta_Hf–H_i(-2)", "Sommerfeld_factor_at_300_K": 0.015, "coefficient_at_300_K_cm³_per_s": 2.7e-09, "cross_section_cm²": {"150 K": 9.9e-17, "450 K": 5e-16}, "its_activation_energy_near_300_K_eV": 0.03}}, "hole_capture": {"reaction": "Ta_Hf–H_i(-2) + h⁺ → Ta_Hf–H_i(-1)", "centre": "attractive", "energy_released_eV": {"HSE06": 4.71, "DD-r²SCAN": 5.17, "HISS": 5.51, "r²SCAN": 3.89}, "barrier_on_the_curves_eV": {"HSE06": "over 2.5", "DD-r²SCAN": "over 2.5", "HISS": "over 2.5", "r²SCAN": "over 2.5"}, "Marcus's_barrier_eV": {"HSE06": "over 2.5", "DD-r²SCAN": "over 2.5", "HISS": "over 2.5", "r²SCAN": 2.02}, "emitted_light_eV": {"HSE06": 3.53, "DD-r²SCAN": 3.95, "HISS": 4.2, "r²SCAN": 2.82}, "its_width_at_0_K_eV": {"HSE06": 0.47, "DD-r²SCAN": 0.48, "HISS": 0.48, "r²SCAN": 0.46}, "doubts_on_the_cross_section": "In HSE06 the capture releases over three times its relaxation energy, where one vibration gives far too little, and other routes usually take over. An attractive centre often captures much faster through its hydrogen-like states.", "direct_multiphonon_cross_section_at_300_K_cm²": {"HSE06": "under 1e-24", "DD-r²SCAN": "under 1e-24", "HISS": "under 1e-24", "r²SCAN": "under 1e-24"}, "in_HSE06": {"coupling_eV_per_u½Å": 0.014, "coupling_taken_at": "Ta_Hf–H_i(-1)", "Sommerfeld_factor_at_300_K": 18.0}}, "agreement_between_methods": {"the_level_lies": {"in the gap's upper half": "HSE06, DD-r²SCAN, HISS and r²SCAN"}, "the_lower_barrier_on_the_curves_is": {"the electron's": "HSE06, DD-r²SCAN, HISS and r²SCAN"}, "the_electron's_capture_is": {"not inverted": "HSE06, DD-r²SCAN, HISS and r²SCAN"}, "the_hole's_capture_is": {"inverted": "HSE06, DD-r²SCAN, HISS and r²SCAN"}, "range_of_λ_among_the_hybrids_as_percent_of_its_mean": 15}, "atoms_in_HSE06": {"orbital_that_takes_the_carrier": "By Löwdin's projections at x = 0.5 and one k-point, which can make like atoms differ, it has 50% on Ta1 (mostly d), 18% on Zr2 (mostly d) and 5% on Hf1 (mostly d), and 2% on the half of the atoms that is furthest from the defect.", "bonds_and_near_distances_that_change_most_Å_from_-1_to_-2": ["Hf1–H1 2.486 → 2.109", "O1–Zr3 3.179 → 2.802", "Hf1–O12 2.134 → 2.272", "Zr4–O2 2.918 → 3.052", "Zr1–H1 2.043 → 2.160", "O7–Ta1 2.333 → 2.218"], "columns": "atom | place at x = 0, in Å from the defect's middle | move to x = 1, in Å | moments at x = 0 and 1, in μB | Bader charges likewise", "nearest_atoms": ["Ta1 | -0.05 -0.88 -0.20 | 0.17 -0.04 -0.02 | 0.64 0.00 | 2.58 2.27", "H1 | 0.05 0.88 0.20 | 0.30 -0.07 0.02 | 0.01 0.00 | -0.49 -0.52", "O1 | 1.51 -0.14 -1.29 | -0.12 0.13 -0.28 | 0.03 0.00 | -1.35 -1.35", "Zr1 | -0.55 1.49 2.05 | 0.00 0.00 0.01 | 0.02 0.00 | 2.68 2.69", "O2 | -1.23 0.28 -1.42 | 0.03 0.09 0.11 | 0.02 0.00 | -1.36 -1.36", "O3 | 0.11 -0.47 1.87 | -0.07 -0.02 0.00 | 0.04 0.00 | -1.33 -1.33", "O4 | 1.08 2.65 0.81 | -0.02 0.03 0.01 | 0.00 0.00 | -1.37 -1.37", "O5 | 1.04 -2.47 0.75 | -0.07 -0.12 0.01 | 0.01 0.00 | -1.38 -1.37", "O6 | -1.58 -2.14 0.66 | -0.01 0.01 -0.01 | 0.01 0.00 | -1.38 -1.37", "O7 | 0.73 -2.45 -1.73 | 0.04 0.03 0.01 | 0.01 0.00 | -1.38 -1.39", "Hf1 | 2.35 1.55 -0.47 | -0.07 -0.13 0.10 | 0.02 0.00 | 2.76 2.69", "O8 | 0.77 2.50 -1.74 | -0.03 0.06 0.01 | 0.00 0.00 | -1.39 -1.38", "O9 | -2.32 0.50 1.27 | -0.03 0.04 0.04 | 0.01 0.00 | -1.37 -1.36", "O10 | -1.61 2.86 0.75 | 0.01 -0.01 0.00 | 0.00 0.00 | -1.39 -1.39", "O11 | 2.82 0.55 1.34 | 0.03 0.09 0.16 | 0.01 0.00 | -1.38 -1.39", "Zr2 | 2.08 -1.18 2.11 | -0.07 0.02 -0.07 | 0.08 0.00 | 2.68 2.49", "Zr3 | -0.59 1.47 -3.05 | 0.04 -0.04 0.06 | 0.01 0.00 | 2.73 2.73", "Zr4 | -3.20 -1.16 -3.02 | -0.01 0.00 -0.01 | 0.01 0.00 | 2.74 2.73", "O12 | 3.40 2.88 -1.76 | -0.02 -0.04 0.01 | 0.00 0.00 | -1.39 -1.40"]}, "curves_in_HSE06": {"columns": "x | Q in u½Å | the cell's energy in eV above its own minimum, of Ta_Hf–H_i(-1) | of Ta_Hf–H_i(-2). Brackets mark a point that the curve leaves out, as one charge's electrons are changing their state there or before it, and a dash one that wasn't obtained.", "points": ["-1.38 | -6.07 | 2.621 | –", "-1.07 | -4.69 | 1.431 | (2.964)", "-0.76 | -3.32 | 0.647 | (2.146)", "-0.41 | -1.79 | 0.165 | 1.480", "0.00 | 0.00 | 0.000 | 0.865", "0.25 | 1.10 | 0.054 | 0.541", "0.50 | 2.20 | 0.212 | 0.268", "0.75 | 3.30 | 0.484 | 0.074", "1.00 | 4.40 | 0.891 | 0.000", "1.35 | 5.95 | 1.751 | 0.185", "1.62 | 7.14 | 2.697 | 0.630", "1.90 | 8.35 | 3.981 | 1.429", "2.17 | 9.54 | 5.633 | 2.632"]}, "host_crystal": {"primitive_cell_Å": ["0.0000 5.0511 0.0000", "-0.0077 0.0000 5.0781", "5.2654 0.0000 -0.0080"], "supercell_matrix": [[-2, 1, -1], [1, -2, -1], [-1, -2, 1]], "nearest_image_Å": 12.5, "means_over_directions_in_r²SCAN": {"optical_permittivity": 4.88, "static_permittivity": 23.6, "mean_longitudinal_optical_phonon_meV": 83}, "masses_of_one_band_and_valley_in_HSE06": {"electron": {"density_of_states": 1.8, "harmonic_mean": 1.8}, "hole": {"density_of_states": 2.5, "harmonic_mean": 1.7}}}, "notes_on_the_results": {"notes_with_values_in_HSE06_unless_they_name_another_method": ["This Ta_Hf–H_i(-1) lies 0.21 eV above the lowest that was found at that charge, and so is metastable. The level between the two charges' lowest states is at 4.92 eV from the valence band's edge.", "At the other charge's structure Ta_Hf–H_i(-2) has a lower electronic state than the one whose values are given: by 0.08 eV in HSE06 (net spin 2 μB), 0.20 eV in DD-r²SCAN (net spin 2 μB) and 0.27 eV in HISS (net spin 2 μB)."]}, "run_times": ["HSE06 relaxation and search for lower electronic states in our DFT code, 4 runs (145 atoms): 42 to 68 s each on one H100.", "HSE06 in our DFT code: both charges' relaxations, the points of both curves, and the searches for lower electronic states (145 atoms): 305 s on one H100.", "HSE06 relaxation of the perfect supercell, and band edges in the primitive cell, in our DFT code (144 atoms): 24 s on one H200.", "HSE06 electron–phonon couplings with the band edges in our DFT code (145 atoms): 177 s on one H100.", "DD-r²SCAN in our DFT code: both charges' relaxations, the points of both curves, and the searches for lower electronic states (145 atoms): 351 s on one H100.", "DD-r²SCAN relaxation of the perfect supercell, and band edges in the primitive cell, in our DFT code (144 atoms): 24 s on one H200.", "HISS in our DFT code: both charges' relaxations, the points of both curves, and the searches for lower electronic states (145 atoms): 439 s on one H100.", "HISS relaxation of the perfect supercell, and band edges in the primitive cell, in our DFT code (144 atoms): 34 s on one H200.", "r²SCAN in our DFT code: both charges' relaxations, the points of both curves, and the searches for lower electronic states (145 atoms): 1,354 s on 32 vCPUs (AMD EPYC 9755).", "r²SCAN relaxation of the perfect supercell, and band edges in the primitive cell, in our DFT code (144 atoms): 17 s on 32 vCPUs (AMD EPYC)."]}